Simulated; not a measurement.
{"formula": "Y3Al5O12", "space_group": "Ia-3d", "property": "a dopant's or impurity's charge states, levels and formation energy", "of": {"defect": "Cl on O's site"}, "series": ["Guests on O's site in Y3Al5O12 (Ia-3d)", "Cl on O's site in different crystals"], "results": {"r²SCAN": {"method": {"name": "r²SCAN supercell at one k-point, searched from several starting structures in PBEsol, corrected for its size, and set against HSE06's band edges, with the energies of the states that are stable or nearly so from a larger supercell of 160 atoms", "program": "VASP 6.6.1 for the supercells and the alignment of the band edges, and our DFT code for the host's permittivities, gap in HSE06 and competing phases, with our own scripts for the search, the relaxations and the size correction", "known_error": "As it's run here, 16 levels of single donors were 0.12 eV from measured ones on average, or 39% of their mean depth. It gave no value for 4 more, which may be the harder ones. The tests of the method as it's run here weren't blind: the calculation, and our rules for which values count, were refined after results on those cases had been seen, though nothing was fitted to them. With earlier builds and no larger supercell, a blind test missed our pass mark on 20 donors, whose depths were 0.15 eV from measured ones on average (75% of the mean depth). Formation energies were checked only for 8 interstitial 3d metals in Si, and were 0.43 eV (16%) from measured ones on average, and mostly too low.", "formation_energies": "They are VASP's, all lowered by 0.15 eV, which is our DFT code's difference from it on single points at a charge of +1, each with its own elements. That is because VASP's PAW files here are lighter."}, "values": {"host_band_gap_in_HSE06_eV": 6.25, "stable_charges": [1, 0], "further_charges_may_be_stable": true, "transition_levels": [{"charges": "+1/0", "above_valence_band_eV": null, "below_conduction_band_eV": null}], "formation_energy_with_fermi_level_at_valence_band_top_eV": {"+1": -1.78, "0": null, "-1": 10.32}, "formation_energy_with_fermi_level_in_mid_gap_eV": 1.35, "growth_for_these_energies": {"favours_the_defect": "most", "chemical_potentials_from_elements_at_0_K_eV": {"Cl": -3.0, "O": -5.5}, "in_equilibrium_with": ["solid YAl₃ from the Materials Project", "solid Al₂O₃ from the Materials Project", "solid YOCl from the Materials Project"]}, "unpaired_electrons": {"+1": 0, "0": 1}}, "bader_charges": {"method": "Bader's partition of r²SCAN's density in our DFT code, on VASP's structures and spins, in units of e. They are usually much smaller than formal charges.", "by_the_cell's_charge": {"+1": {"guest": -0.86, "atom_that_it_replaces": -1.64, "nearest_neighbours": [{"element": "Y", "count": 2, "mean_charge": 2.24, "in_the_perfect_crystal": 2.25}, {"element": "Al", "count": 2, "mean_charge": 2.57, "in_the_perfect_crystal": 2.59}]}}}, "second_code": {"method": "Our DFT code repeated the stable states in r²SCAN as single points on VASP's structures and spins, with its own PAW files and its own energies of the elements. It then searched each for a lower electronic state, with the spin free and the atoms held. The structures, the band edges, any change in a larger supercell and any hydrogen-like estimate are taken from the first calculation, so those aren't checked. For a localised carrier only the closed shell at its structure was repeated, since its energy is taken from that.", "formation_energy_from_the_elements_in_mid_gap": {"VASP_eV": 4.0, "dft_eV": 3.84, "difference_as_percent": -3.8}, "search_by_charge": {"+1": "It found no state more than 0.05 eV lower."}}}, "HSE06": {"method": {"name": "HSE06 supercell at one k-point, with the atoms relaxed from where r²SCAN left them after a search in PBEsol, and corrected for its size, with r²SCAN's changes of energy in a larger supercell of 160 atoms", "program": "Our DFT code, after the semilocal runs in VASP 6.6.1, with our own scripts for the search, the relaxations and the size correction", "known_error": "As it's run here, 19 levels of single donors were 0.10 eV from measured ones on average, or 32% of their mean depth. It gave no value for 1 more, which may be the harder ones. The tests of the method as it's run here weren't blind: the calculation, and our rules for which values count, were refined after results on those cases had been seen, though nothing was fitted to them. With an earlier build of VASP, no larger supercell and the atoms held, a blind test missed our pass mark on 20 donors, whose depths were 0.13 eV from measured ones on average (59% of the mean depth)."}, "values": {"host_band_gap_eV": 6.28, "stable_charges": [1, 0, -1], "further_charges_may_be_stable": true, "transition_levels": [{"charges": "+1/0", "above_valence_band_eV": 5.95, "below_conduction_band_eV": 0.34}, {"charges": "0/-1", "above_valence_band_eV": 6.07, "below_conduction_band_eV": 0.21}], "capture_of_a_carrier": {"charge_before": 0, "captures": "hole", "zero_phonon_line_eV": 5.95, "relaxation_energy_eV": 0.95, "mean_phonon_energy_meV": 62, "huang_rhys_factor": 15.2, "classical_barrier_to_nonradiative_capture_eV": 6.61, "emission_peak_if_radiative_eV": 5.0, "emission_width_at_300_K_eV": 0.63}}}, "DD-RSH-CAM": {"method": {"name": "DD-RSH-CAM supercell at one k-point, with the atoms relaxed from where r²SCAN left them after a search in PBEsol, and corrected for its size, with r²SCAN's changes of energy in a larger supercell of 160 atoms", "program": "Our DFT code, after the semilocal runs in VASP 6.6.1, with our own scripts for the search, the relaxations and the size correction", "known_error": "As it's run here, 20 levels of single donors were 0.15 eV from measured ones on average, or 50% of their mean depth, and mostly too deep. The tests of the method as it's run here weren't blind: the calculation, and our rules for which values count, were refined after results on those cases had been seen, though nothing was fitted to them. With an earlier build of VASP, no larger supercell and the atoms held, a blind test missed our pass mark on 17 donors, whose depths were 0.19 eV from measured ones on average (79% of the mean depth)."}, "values": {"host_band_gap_eV": 8.08, "stable_charges": [1, 0, -1], "further_charges_may_be_stable": true, "transition_levels": [{"charges": "+1/0", "above_valence_band_eV": 7.21, "below_conduction_band_eV": 0.87}, {"charges": "0/-1", "above_valence_band_eV": 7.45, "below_conduction_band_eV": 0.63}], "capture_of_a_carrier": {"charge_before": 0, "captures": "hole", "zero_phonon_line_eV": 7.21, "relaxation_energy_eV": 1.06, "mean_phonon_energy_meV": 63, "huang_rhys_factor": 16.8, "classical_barrier_to_nonradiative_capture_eV": 8.92, "emission_peak_if_radiative_eV": 6.15, "emission_width_at_300_K_eV": 0.66}}}}, "formation_energy_from_the_elements_in_mid_gap": {"about": "The guest comes from its element at 0 K, and any atom that it replaces returns to its own, so no compound limits their chemical potentials. The Fermi level is in the middle of HSE06's gap, and each method has its own lowest charge there. The elements have r²SCAN's structures and magnetic orders in each method, but for weak moments and moves worth under 0.05 eV, and any change that r²SCAN found in a larger supercell is added in each. Unless it's noted otherwise, the r²SCAN and rev-vdW-DF2 values are VASP's, shifted by our DFT code's difference from it on single points in r²SCAN. The HSE06 value comes from the same code and supercells as its levels, with no dispersion forces. The rev-vdW-DF2 value comes from single points in VASP on r²SCAN's structures and spins, at each charge within 0.5 eV of the lowest in r²SCAN. HSE06's and rev-vdW-DF2's formation energies haven't been checked against measurements.", "r²SCAN": {"program": "VASP, shifted towards our DFT code", "charge": 1, "energy_eV": 3.84}, "HSE06": {"program": "our DFT code", "charge": 1, "energy_eV": 3.78, "by_charge_with_fermi_level_at_valence_band_top_eV": {"+1": 0.64, "0": 6.59, "−1": 12.66}}, "rev-vdW-DF2": {"program": "VASP, shifted towards our DFT code", "charge": 1, "energy_eV": 3.8}, "agreement": {"on_the_sign": "they agree", "spread_eV": 0.06, "spread_as_percent_of_the_mean_size": 2}}, "explaining_quantities": {"about": "These are for the first supercell, and the charges that came out stable, except those whose energy is only an estimate. Each functional relaxes from the last one's structure, and stops once it's predicted to gain under 8 meV more (16 in r²SCAN, after its first step), so distances may be a few hundredths of an Å off its own minimum, or still the last one's. One k-point can split bonds that should be equal, by as much as 6% for a soft centre in a narrow gap, and so a splitting of that size doesn't show a real distortion. A guest's move off its site may be false too. Orbitals are Kohn–Sham ones at the supercell's one k-point, which misses the band edges, and count from that functional's own valence-band top with no correction for the cell's charge, so they aren't transition levels. The nearest atoms needn't all be bonded.", "host_band_edges_on_r²SCAN's_structure_with_the_mean_potentials_aligned": {"r²SCAN": {"valence_band_top_eV": 0.0, "conduction_band_bottom_eV": 5.12}, "HSE06": {"valence_band_top_eV": -0.83, "conduction_band_bottom_eV": 5.42}}, "host_static_permittivity_in_r²SCAN_principal_values": [11.2, 11.2, 11.2], "r²SCAN": {"moments_and_shares": "within VASP's atomic spheres", "nearest_atoms_of_the_replaced_atom_Å": {"Al": [1.77, 1.92]}, "by_charge": {"+1": {"no_atom_moved_in_this_functional": true, "nearest_atoms_Å": {"Al": [2.16, 2.31], "Y": [2.64, 2.66]}, "guest_off_its_site_Å": 0.27, "largest_move_of_a_host_atom_Å": 0.55, "the_cell's_moment_μB": 0, "highest_filled_orbital": {"eV": -0.1, "percent_on_the_guest": 1}, "lowest_empty_orbital": {"eV": 5.24, "percent_on_the_guest": 0}}, "0": {"is_settled": false, "nearest_atoms_Å": {"Al": [2.15, 2.31], "Y": [2.63, 2.64]}, "guest_off_its_site_Å": 0.21, "largest_move_of_a_host_atom_Å": 0.52, "percent_of_the_trapped_carrier_on_the_guest": 0}}}, "HSE06": {"moments_and_shares": "Hirshfeld's and Voronoi's, in our DFT code", "nearest_atoms_of_the_replaced_atom_Å": {"Al": [1.77, 1.93]}, "by_charge": {"+1": {"nearest_atoms_Å": {"Al": [2.18, 2.31], "Y": [2.63, 2.64]}, "guest_off_its_site_Å": 0.25, "largest_move_of_a_host_atom_Å": 0.55, "the_cell's_moment_μB": 0, "highest_filled_orbital": {"eV": -0.1, "percent_on_the_guest": 1}, "lowest_empty_orbital": {"eV": 6.44, "percent_on_the_guest": 2}}, "0": {"nearest_atoms_Å": {"Al": [2.16, 2.31], "Y": [2.64, 2.65]}, "guest_off_its_site_Å": 0.21, "largest_move_of_a_host_atom_Å": 0.53, "the_cell's_moment_μB": 1, "moment_on_the_guest_μB": 0.01, "highest_filled_orbital": {"eV": 5.41, "percent_on_the_guest": 1}, "lowest_empty_orbital": {"eV": 6.54, "percent_on_the_guest": 1}}, "-1": {"nearest_atoms_Å": {"Al": [2.41], "Y": [2.6, 2.69], "O": [2.75, 2.78, 2.8, 2.82, 2.82, 2.85]}, "guest_off_its_site_Å": 0.31, "largest_move_of_a_host_atom_Å": 0.86, "the_cell's_moment_μB": 0, "highest_filled_orbital": {"eV": 4.69, "percent_on_the_guest": 0}, "lowest_empty_orbital": {"eV": 6.51, "percent_on_the_guest": 2}}}}, "DD-RSH-CAM": {"moments_and_shares": "Hirshfeld's and Voronoi's, in our DFT code", "nearest_atoms_of_the_replaced_atom_Å": {"Al": [1.76, 1.92]}, "by_charge": {"+1": {"nearest_atoms_Å": {"Al": [2.15], "Y": [2.64, 2.68]}, "guest_off_its_site_Å": 0.25, "largest_move_of_a_host_atom_Å": 0.54, "the_cell's_moment_μB": 0, "highest_filled_orbital": {"eV": -0.08, "percent_on_the_guest": 5}, "lowest_empty_orbital": {"eV": 8.25, "percent_on_the_guest": 2}}, "0": {"nearest_atoms_Å": {"Al": [2.16], "Y": [2.64, 2.66]}, "guest_off_its_site_Å": 0.2, "largest_move_of_a_host_atom_Å": 0.52, "the_cell's_moment_μB": 1, "moment_on_the_guest_μB": 0.01, "highest_filled_orbital": {"eV": 6.08, "percent_on_the_guest": 1}, "lowest_empty_orbital": {"eV": 8.37, "percent_on_the_guest": 1}}, "-1": {"nearest_atoms_Å": {"Al": [2.41], "Y": [2.6, 2.7], "O": [2.76, 2.8, 2.81, 2.81, 2.82, 2.88, 2.92]}, "guest_off_its_site_Å": 0.3, "largest_move_of_a_host_atom_Å": 0.86, "the_cell's_moment_μB": 0, "highest_filled_orbital": {"eV": 5.31, "percent_on_the_guest": 0}, "lowest_empty_orbital": {"eV": 8.32, "percent_on_the_guest": 2}}}}}, "structure": {"host": {"relaxed_in": "r²SCAN", "relaxed_by": "our DFT code", "cell": {"a": 12.01}, "sites": [["Y", "24c", 0.125, 0, 0.25], ["Al", "16a", 0, 0, 0], ["Al", "24d", 0.375, 0, 0.25], ["O", "96h", 0.0307, 0.0504, 0.649]], "starting_structure": "a measured one from the Crystallography Open Database"}, "defect_in_r²SCAN": {"supercell_vectors_Å": [[6.005, 6.005, -6.005], [6.005, 6.005, 6.005], [6.005, -6.005, -6.005]], "the_16_nearest_atoms_from_the_guest_by_charge_Å": {"+1": [["Al", 1.1, -0.92, 1.61], ["Al", -0.68, -0.75, -2.07], ["Y", -2.2, -0.72, 1.27], ["Y", -0.71, 2.54, -0.35], ["O", 1.81, 1.95, -0.63], ["O", -1.2, 1.1, -2.2], ["O", 1.16, -0.33, -2.52], ["O", -0.31, -1.37, 2.47], ["O", 2.09, 0.49, 1.89], ["O", -0.03, -2.46, -1.51], ["O", -2.37, -1.04, -1.28], ["O", 2.08, -1.95, 0.61], ["O", -1.85, 1.69, 1.53], ["Al", 2.37, 0.81, -1.86], ["O", 0.58, 2.91, 1.51], ["Al", 2.38, 2.31, 1.16]], "0, not settled": [["Al", 1.17, -0.88, 1.57], ["Al", -0.63, -0.74, -2.09], ["Y", -2.13, -0.78, 1.33], ["Y", -0.63, 2.54, -0.36], ["O", -1.14, 1.1, -2.24], ["O", 1.87, 1.95, -0.64], ["O", 1.21, -0.33, -2.52], ["O", -0.18, -1.35, 2.49], ["O", -2.32, -1.05, -1.34], ["O", 0.03, -2.46, -1.53], ["O", 2.16, 0.51, 1.87], ["O", -1.79, 1.74, 1.53], ["O", 2.14, -1.93, 0.6], ["Al", 2.41, 0.81, -1.87], ["O", 0.65, 2.92, 1.51], ["Al", -0.56, 2.31, 2.65]]}}}, "notes": {"on all the methods": ["Charges from +1 to −1 were calculated, in a supercell of 80 atoms whose images lie 10.4 Å apart. There, at one mean-value k-point, away from Γ, VASP relaxed 29 defect structures with PBEsol, and then, with r²SCAN, the best at each charge that the defect held. A relaxation stops, often at its first step in the second functional, once it is predicted to gain under 4 meV more in the first or 8 meV in the second (16 after its first step), and that gain is counted. One that runs out of steps may have up to 50 meV left. The size correction (after Kumagai and Oba) uses a static permittivity of 11.2. Of the structures in PBEsol, 16 began from random distortions, at charges of +1 and −1, and eleven of these came to no usable end. Where PBEsol left other forms near the best there, the lowest few were relaxed in r²SCAN too. That stage found no clearly lower state that is counted.", "At a charge of −1 the extra electrons spread widely from each of the search's usual starting structures that settled in PBEsol, whose conduction band lies too low. So four distorted starting structures were relaxed again at a k-point where that band lies 0.50 eV higher. The lowest structure that kept those electrons localised was relaxed in r²SCAN at the usual k-point, and kept them there too.", "Only the nearest neighbours are listed, so longer bonds may be left out.", "Every value leaves out spin–orbit coupling, which in r²SCAN hardly changes the host's gap.", "The host was relaxed with its symmetry kept. On a coarser k-mesh that both codes took, VASP's gap with the supercell's PAW files differs from our DFT code's in HSE06 by +0.012 eV (+0.2%).", "DD-RSH-CAM's share of exact exchange comes from the electronic permittivity in r²SCAN, and wasn't made self-consistent. Fitted to the screening in the random-phase approximation on r²SCAN's bands, its inverse range is 1.45 Å⁻¹.", "The search can still miss a lower structure. In 91 settled defects of a random sample, twelve further random starting structures at each charge that they held lowered the least energy at some Fermi level by over 0.1 eV in 11, in r²SCAN's first supercell. The median of those falls was 0.4 eV (17% of the gap), and the largest 1.9 eV. Counting unstable charges too, 27 of 424 states fell by over 0.1 eV. This record's values include no such further random structures.", "To scale any error here, 0.1 eV is 1.6% of this crystal's gap in HSE06. The tests and other runs of ours that the methods' notes cite mostly used earlier builds of the programs."], "on r²SCAN": ["Aligned by the mean electrostatic potential, HSE06's valence-band top lies 0.83 eV below r²SCAN's, and its conduction-band bottom 0.31 eV above r²SCAN's, whose gap is 5.12 eV with the supercell's settings. Unless it is said below, a deep level stays put while those edges move, so its depth changes by that edge's shift.", "With r²SCAN, VASP also relaxed the states that are stable or nearly so in a larger supercell, of 160 atoms whose images lie 12.0 Å apart, and corrected them likewise. That changed their energies by −0.04 eV at +1, −0.03 eV at 0 with the electron trapped and +0.06 eV at −1. The results include those changes, while the structures and the relaxation that follows a capture are the first cell's. Any other charge takes the change of the nearest one that was repeated without a trapped carrier. Counting from the valence-band top, the first cell alone gave (+1/0) at 5.52 eV. Not all of that is settled.", "It isn't known whether the defect can turn negative.", "At a charge of +1, it has 2 Al at 2.16 to 2.31 Å and 2 Y at 2.65 Å, where O had 2 Al at 1.77 to 1.92 Å and 2 Y at 2.31 to 2.44 Å, and lies 0.3 Å off the site. At a charge of 0 the defect has the localised electron. It is shared by two Y, which close from 3.58 to 3.41 Å and hold 35% and 24% of its orbital.", "The following capture's numbers are only for information, and aren't settled, since the energy of one of its two charges isn't. At a charge of 0 the defect can capture a hole from the valence-band top, which frees 5.53 eV. The atoms then move, by 1.9 amu^½ Å in mass-weighted distance, and give 0.86 eV to phonons, so the emission peaks at 4.66 eV. Of that relaxation, 0.37 eV is the correction for the cell's size, mostly for the ions' polarisation beyond it. The motion and its forces are only those within the cell. By the forces that set off that motion, the phonons' mean energy is 63 meV, and so the Huang–Rhys factor is 14. That makes the band 0.55 eV wide at half its height in the cold, and 0.60 eV at 300 K. The two states' parabolas cross 6.3 eV up, which is the classical barrier to capture without light. Any error in HSE06's gap passes into these energies.", "At a charge of 0 the electron is loosely trapped. In our tests such ones came out up to 1.1 eV deeper than in HSE06, so that charge's energy and levels aren't settled.", "These numbers aren't settled, and are only for information. With the Fermi level at the valence-band top, the formation energy came out at 3.75 eV at a charge of 0. A localised carrier's energy is from an orbital of the distorted cell without it, and moves with its band edge from r²SCAN to HSE06. Counted from the valence-band top, the runs put the level (+1/0) at 5.53 eV.", "Cl₂ and O₂ are taken as no richer than at 1000 K and 1 bar, and all else is at 0 K. With the Fermi level less than 1.78 eV above the valence-band top its energy is below zero, so it would form until it had pushed the Fermi level back.", "The supercell's shape and volume were held, and the strain around this Cl reaches its images, so the formation energies may be too high or too low.", "HSE06 often makes so wide a gap too narrow, by a few tenths of an eV or, in the widest, by over 2 eV, so levels may lie further from one edge or both than is given, and one just inside the true gap may be missed. The edges' error also passes into the formation energies of charged states, and of those with a shallow or localised carrier.", "The chemical potentials rest on energies at 0 K in r²SCAN, by our DFT code, of the elements, the host and any competing phases, each relaxed within its symmetry and searched for lower magnetic states in small cells. Those phases were picked from lists of known and predicted crystals by earlier calculations and learned potentials' estimates, so one may have been missed. Unmeasured cells that seem to be only the host with a little of the guest weren't counted."], "on HSE06": ["Our DFT code then relaxed the perfect cell and four of the defect's structures in HSE06, on the same lattice. The perfect cell's atoms moved by up to 0.01 Å, which gained 0.02 eV, and the defect's structures were given the same moves beforehand. The valence-band top and the gap of 6.28 eV are HSE06's by our DFT code for the crystal's own cell, whose atoms were relaxed likewise, but on a k-mesh and with its symmetry kept. That widened the gap by 0.03 eV.", "At each structure's end our DFT code searched for a lower electronic state, with the net spin free. The atoms were held in that search, so it can miss a state that is lower only once they have moved. For the states that count it found none more than 0.03 eV lower.", "With r²SCAN, VASP also relaxed the states that are stable or nearly so in a larger supercell, of 160 atoms whose images lie 12.0 Å apart, and corrected them likewise. That changed their energies by −0.04 eV at +1, −0.03 eV at 0 and +0.06 eV at −1. HSE06 wasn't run in that cell, and its energies at those charges are given the same changes. Any other charge takes the change of the nearest one that was repeated without a trapped carrier. Where its own electron is spread and not trapped, that state takes the change of the one without it.", "As the Fermi level rises through the gap, the defect's charge goes from +1 to 0, then −1. (+1/0) lies 5.95 eV above the valence-band top and 0.34 eV below the conduction-band bottom. (0/−1) lies 6.07 eV above the valence-band top and 0.21 eV below the conduction-band bottom.", "Counting from the valence-band top, the study from r²SCAN's energies, in HSE06's gap of 6.25 eV on r²SCAN's structure, has (+1/0) at 5.53 eV. That study's energy at a charge of 0 isn't plain r²SCAN's, whose self-interaction tends to spread a carrier. The trapped electron's energy is taken from its orbital, as calculated in the same structure without that carrier. Not all of that study's levels are settled.", "At a charge of +1, it has 2 Al at 2.18 to 2.31 Å and 2 Y at 2.64 Å, where O had 2 Al at 1.77 to 1.93 Å and 2 Y at 2.30 to 2.44 Å, and lies 0.3 Å off the site. At a charge of 0, with one unpaired electron and 65% of the atoms' spin on three Y, it has 2 Al at 2.16 to 2.31 Å and 2 Y at 2.64 Å, where O had 2 Al at 1.77 to 1.93 Å and 2 Y at 2.30 to 2.44 Å.", "The defect's own relaxation in HSE06 gained 0.01 eV at +1, 0.01 eV at 0 and 0.03 eV at −1. With self-interaction taken out, the study in r²SCAN traps an electron 0.73 eV from the conduction-band bottom, at a charge of 0. Methods can differ by half an eV or more on such a carrier, even on one structure.", "At a charge of 0 the defect can capture a hole from the valence-band top, which frees 5.95 eV. The atoms then move, by 2.0 amu^½ Å in mass-weighted distance, and give 0.95 eV to phonons, so the emission peaks at 5.00 eV. Of that relaxation, 0.36 eV is the correction for the cell's size, mostly for the ions' polarisation beyond it. The motion and its forces are only those within the cell. By the forces that set off that motion, the phonons' mean energy is 62 meV, and so the Huang–Rhys factor is 15. That makes the band 0.57 eV wide at half its height in the cold, and 0.63 eV at 300 K. The two states' parabolas cross 6.6 eV up, which is the classical barrier to capture without light. Any error in HSE06's gap passes into these energies. Stiff modes rule the phonons' mean energy, so the Huang–Rhys factor is a lower bound. This hybrid's light, as it's calculated here, wasn't checked against measurement.", "No starting structure put a second electron into the first one's distortion, so a state with two may lie lower than any here, which would deepen its level or add one.", "The charge 0 is stable by only 0.06 eV, which is within this method's error, so it may not be stable at all. In the study in r²SCAN, the last electron at a charge of −1 is bound hardly more deeply, if at all, than one that traps itself in the perfect crystal, which gains perhaps 0.25 eV with its self-interaction avoided. So it may belong or pass to the host, and that charge may not be stable. HSE06 often makes so wide a gap too narrow, by a few tenths of an eV or, in the widest, by over 2 eV, so levels may lie further from one edge or both than is given, and one just inside the true gap may be missed."], "on DD-RSH-CAM": ["Our DFT code then relaxed the perfect cell and four of the defect's structures in DD-RSH-CAM, on the same lattice. The perfect cell's atoms moved by up to 0.02 Å, which gained 0.08 eV, and the defect's structures were given the same moves beforehand. The valence-band top and the gap of 8.08 eV are DD-RSH-CAM's by our DFT code for the crystal's own cell, whose atoms were relaxed likewise, but on a k-mesh and with its symmetry kept. That widened the gap by 0.01 eV. DD-RSH-CAM's share of exact exchange falls from 100% at short range to 29% at long range, which is the inverse of the crystal's electronic permittivity, and is half way between at 0.3 Å.", "At each structure's end our DFT code searched for a lower electronic state, with the net spin free. The atoms were held in that search, so it can miss a state that is lower only once they have moved. For the states that count it found none more than 0.03 eV lower.", "With r²SCAN, VASP also relaxed the states that are stable or nearly so in a larger supercell, of 160 atoms whose images lie 12.0 Å apart, and corrected them likewise. That changed their energies by −0.04 eV at +1, −0.03 eV at 0 and +0.06 eV at −1. DD-RSH-CAM wasn't run in that cell, and its energies at those charges are given the same changes. Any other charge takes the change of the nearest one that was repeated without a trapped carrier. Where its own electron is spread and not trapped, that state takes the change of the one without it.", "As the Fermi level rises through the gap, the defect's charge goes from +1 to 0, then −1. (+1/0) lies 7.21 eV above the valence-band top and 0.87 eV below the conduction-band bottom. (0/−1) lies 7.45 eV above the valence-band top and 0.63 eV below the conduction-band bottom.", "Counting from the valence-band top, the study from r²SCAN's energies, in HSE06's gap of 6.3 eV, has (+1/0) at 5.53 eV. That puts (+1/0) 0.73 eV below HSE06's conduction-band bottom. That study's energy at a charge of 0 isn't plain r²SCAN's, whose self-interaction tends to spread a carrier. The trapped electron's energy is taken from its orbital, as calculated in the same structure without that carrier. Not all of that study's levels are settled.", "The defect's own relaxation in DD-RSH-CAM gained 0.04 eV at +1, 0.18 eV at 0 and 0.05 eV at −1. With self-interaction taken out, the study in r²SCAN traps an electron 0.73 eV from the conduction-band bottom, at a charge of 0. Methods can differ by half an eV or more on such a carrier, even on one structure.", "At a charge of 0 the defect can capture a hole from the valence-band top, which frees 7.21 eV. The atoms then move, by 2.2 amu^½ Å in mass-weighted distance, and give 1.06 eV to phonons, so the emission peaks at 6.15 eV. Of that relaxation, 0.37 eV is the correction for the cell's size, mostly for the ions' polarisation beyond it. The motion and its forces are only those within the cell. By the forces that set off that motion, the phonons' mean energy is 63 meV, and so the Huang–Rhys factor is 17. That makes the band 0.61 eV wide at half its height in the cold, and 0.66 eV at 300 K. The two states' parabolas cross 8.9 eV up, which is the classical barrier to capture without light. Any error in DD-RSH-CAM's gap passes into these energies. Stiff modes rule the phonons' mean energy, so the Huang–Rhys factor is a lower bound. This hybrid's light, as it's calculated here, wasn't checked against measurement.", "No starting structure put a second electron into the first one's distortion, so a state with two may lie lower than any here, which would deepen its level or add one.", "In the study in r²SCAN, the last electron at a charge of −1 is bound hardly more deeply, if at all, than one that traps itself in the perfect crystal, which gains perhaps 0.25 eV with its self-interaction avoided. So it may belong or pass to the host, and that charge may not be stable. In our tests on oxides of Zn, Cd or main-group metals, DD-RSH-CAM's gap was usually wider than the measured one, in nine of them by 0.7 eV on average. So this gap may be too wide, and levels may lie nearer one edge or both than is given."]}, "run_times": ["HSE06 single point, with a search for lower states, in our DFT code, 2 runs (80 atoms): 205 to 251 s each on 8 vCPUs (AMD EPYC, Intel Xeon).", "HSE06 relaxation, with a search for lower states, in our DFT code, 5 runs (80 atoms): 130 to 1,767 s each on 8 vCPUs (AMD EPYC, Intel Xeon).", "HSE06 band edges of the host in our DFT code (80 atoms): 66 s on 16 vCPUs (AMD EPYC).", "HSE06 relaxation of the host's own cell in our DFT code (80 atoms): 94 s on 8 vCPUs (AMD EPYC).", "HSE06 band edges of the host in our DFT code (80 atoms): 434 s on 8 vCPUs (Intel Xeon).", "DD-RSH-CAM single point, with a search for lower states, in our DFT code, 2 runs (80 atoms): 316 to 325 s each on 8 vCPUs (AMD EPYC, Intel Xeon).", "DD-RSH-CAM relaxation, with a search for lower states, in our DFT code, 5 runs (80 atoms): 237 to 4,396 s each on 8 vCPUs (AMD EPYC, Intel Xeon).", "DD-RSH-CAM band edges of the host in our DFT code (80 atoms): 80 s on 16 vCPUs (AMD EPYC).", "DD-RSH-CAM relaxation of the host's own cell in our DFT code (80 atoms): 570 s on 8 vCPUs (Intel Xeon).", "DD-RSH-CAM band edges of the host in our DFT code (80 atoms): 540 s on 8 vCPUs (Intel Xeon).", "HSE06 single point of a reference in our DFT code, 2 runs (2 atoms): 6 to 10 s each on 8 vCPUs (AMD EPYC).", "r²SCAN single point, with a search for lower states, in our DFT code, 3 runs (80 atoms): 36 to 73 s each on 8 vCPUs (AMD EPYC, Intel Xeon).", "r²SCAN single point of a reference in our DFT code, 2 runs (2 atoms): 4 to 9 s each on 8 vCPUs (AMD EPYC)."]}